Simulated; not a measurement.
{"formula": "Ca2VO4Cl", "space_group": "Pbcm", "property": "point defect", "of": {"defect": "Cl vacancy"}, "method": {"name": "HSE06 supercell at one k-point, with the atoms held where r²SCAN left them after a search in PBEsol, and corrected for its size", "program": "VASP 6.6.1, with our DFT code for the band gap and the permittivities, and pydefect 0.10.1 for the correction", "known_error": "Seven anion vacancies' levels were 0.5 eV from measured ones on average."}, "notes": ["Charges from +1 to −1 were calculated, in a supercell of 64 atoms whose images lie 9.5 Å apart. There, at one mean-value k-point, away from Γ, VASP relaxed five defect structures with PBEsol, and then, with r²SCAN, the best at each charge that the defect held. A relaxation stops, often at its first step in the second functional, once it is predicted to gain under 4 meV more in the first or 8 meV in the second, and that gain is counted. One that runs out of steps may have up to 50 meV left. The size correction (after Kumagai and Oba) uses a static permittivity of 8.7 to 11.1 by axis.", "In such a compound of V, HSE06's gap may be too wide as well as too narrow, and the levels' depths err with it.", "The remaining notes are on the crystal's structure and ground state.", "In our tests on thirteen oxides of pentavalent V, the gap in r²SCAN was from 13% narrower than the measured one to 30% wider, and more often wider."], "structure": {"cell": {"a": 6.291, "b": 7.13, "c": 11.036}, "sites": [["Ca", "4c", 0.1207, 0.25, 0], ["Ca", "4d", 0.3603, 0.528, 0.25], ["V", "4c", 0.6258, 0.25, 0], ["O", "8e", 0.2107, 0.5651, 0.0286], ["O", "8e", 0.464, 0.231, 0.624], ["Cl", "4d", 0.0146, 0.808, 0.25]], "relaxed_in": "r²SCAN", "starting_structure": "a measured one from the Crystallography Open Database"}, "values": {"host_band_gap_eV": 4.93, "stable_charges": [1, 0], "further_charges_may_be_stable": true, "transition_levels": [{"charges": "+1/0", "above_valence_band_eV": 3.66, "below_conduction_band_eV": 1.27}]}, "ground_state": {"method": "r²SCAN", "program": "our DFT code", "energy_above_hull_meV_per_atom": 0, "magnetic_order": "none"}, "notes_on_the_results": {"notes": ["VASP then ran HSE06 on two of the defect's structures and on the perfect cell, with the atoms held. Those are the states that were stable in r²SCAN or might become so, and the hybrid hasn't tested any other charge. The valence-band top is the perfect cell's highest level, moved by r²SCAN's step from its k-point to the true top, and the gap of 4.9 eV is HSE06's by our DFT code.", "As the Fermi level rises through the gap, the defect's charge goes from +1 to 0. (+1/0) lies 3.66 eV above the valence-band top and 1.27 eV below the conduction-band bottom. No negative state was found to be stable in the gap (but no starting structure put a second electron into the first one's distortion).", "Counting from the valence-band top, the study from r²SCAN's energies, in the same gap, has (+1/0) at 3.45 eV. That study's energy at a charge of 0 isn't plain r²SCAN's, whose self-interaction tends to spread a carrier. The trapped electron's energy is taken from its orbital, as calculated in the same structure without that carrier.", "At a charge of +1, its 4 nearest Ca (at first 2.83 to 2.95 Å away) move about 0.15 Å outwards, and its 8 nearest O (at first 3.24 to 3.43 Å away) move about 0.05 Å inwards. At a charge of 0, with one unpaired electron and 98% of the atoms' spin on one V, its 4 nearest Ca (at first 2.83 to 2.95 Å away) move about 0.15 Å outwards, and its 8 nearest O (at first 3.24 to 3.43 Å away) move by up to 0.1 Å outwards and 0.3 Å inwards.", "With self-interaction taken out, the study in r²SCAN traps an electron 1.48 eV from the conduction-band bottom, at a charge of 0. Methods can differ by half an eV or more on such a carrier, even on one structure."]}, "run_times": {"this_property": ["Our DFT code, r²SCAN single point (32 atoms, 24 k-points): 44 s on 4 vCPUs (Intel Xeon).", "Our DFT code, HSE06 single point with band energies (32 atoms, 12 k-points, bands at 1 k-point): 3.4 min on 16 vCPUs (Intel Xeon).", "Our DFT code, r²SCAN single point with band energies (32 atoms, 54 k-points, bands at 4 k-points): 11 s on 16 vCPUs (Intel Xeon).", "Our DFT code, r²SCAN DFPT Γ-point phonons, permittivity and Born charges with their ground state (32 atoms, 24 k-points, further k-points of its own for the field's response): 2.1 min on 16 vCPUs (Intel Xeon).", "pydefect, finite-size charge corrections, 8 runs: 2 to 4 s each on 4 vCPUs, summing to 21 s.", "Its runs, timed or not, include those on the perfect crystal, and the semilocal search for the defect's structures."]}}